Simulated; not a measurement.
{"formula": "BiCuPtSe3", "space_group": "P2_12_12_1", "property": "orbital make-up of the electronic states", "method": {"name": "r²SCAN, with Löwdin's projections of the states", "program": "our DFT code", "known_error": "In our tests on 61 crystals, our DFT code and VASP agreed within 0.05 eV on a centre and 1 point on a share nine times in ten, but another choice of orbitals often changes a share by 10 to 60% of itself, and typically moves a centre by 0.1 eV, or by 0.3 for an early metal's d and 0.7 for a metal's p."}, "notes": ["Our DFT code projects the states on free atoms' orbitals, made orthogonal by Löwdin's method, and our own script averages over energy, so counts and shares are approximate.", "A shell's centre is the mean energy of the middle 80% of its filled states, over all its element's atoms, and its marks are the means around their 10% and 90% points. Its count includes its share of the bonds, so a formally empty shell has one too.", "Energies are from the valence-band top, and states are counted down to −12 eV, or −17 for Bi 6s, Bi 6p and Se 4p. A shell may have gaps between its marks, so its centre is a mean and needn't be a level. Weight in a distant band can pull a mark far out, and the centre too.", "The shares of the highest filled and the lowest empty state are means over any states that are degenerate with them. Those within 0.3 eV can differ, since a flatter band nearby can outweigh that state.", "The rest of the states lies in shells that aren't named, such as most elements' outer s, or in no orbital, as between the atoms. Most metals' empty p shells aren't projected on, so their neighbours' counts and shares take in part of that weight.", "These states are calculated without spin–orbit coupling, which would split Bi 6p, Pt 5d and Se 4p, and could mix or swap the make-up of the band edges.", "The remaining notes are on the crystal's structure and ground state.", "The ground state's band edges weren't searched for again with spin–orbit coupling, so its gap with that may be too wide. The ground state's two gaps alone don't show whether spin–orbit coupling has inverted the bands.", "r²SCAN puts Cu's and Ag's filled d levels too high, so such a compound's gap is typically 0.6 to 1.1 eV too narrow, and can close.", "With spin–orbit coupling a gap in r²SCAN is usually too narrow, unless the bands are inverted, so it needn't be nearer the real one than the gap without."], "values": {"filled_shells": {"Bi 6s": {"electrons_per_atom": 1.9, "centre_eV": -10.86, "lower_mark_eV": -13.7, "upper_mark_eV": -5.6}, "Bi 6p": {"electrons_per_atom": 2.5, "centre_eV": null, "lower_mark_eV": null, "upper_mark_eV": -1.1}, "Cu 3d": {"electrons_per_atom": 9.7, "centre_eV": -2.11, "lower_mark_eV": -3.7, "upper_mark_eV": -0.8}, "Pt 5d": {"electrons_per_atom": 8.8, "centre_eV": -3.33, "lower_mark_eV": -5.5, "upper_mark_eV": -1.6}, "Se 4p": {"electrons_per_atom": 4.5, "centre_eV": -3.56, "lower_mark_eV": -5.9, "upper_mark_eV": -0.8}}, "shares_within_0.3_eV_of_the_valence_band_top_percent": {"Se 4p": 51, "Cu 3d": 30, "Pt 5d": 9, "Bi 6p": 4, "Bi 6s": 1, "the rest": 5}, "shares_within_0.3_eV_of_the_conduction_band_bottom_percent": {"Bi 6p": 41, "Se 4p": 29, "Pt 5d": 11, "Cu 3d": 5, "the rest": 14}, "shares_of_the_highest_filled_state_percent": {"Se 4p": 53, "Cu 3d": 29, "Pt 5d": 11, "Bi 6p": 2, "the rest": 4}, "shares_of_the_lowest_empty_state_percent": {"Bi 6p": 41, "Se 4p": 19, "Pt 5d": 13, "Cu 3d": 4, "the rest": 22}}, "structure": {"cell": {"a": 5.094, "b": 8.076, "c": 13.314}, "sites": [["Bi", "4a", 0.1098, 0.1213, 0.138], ["Cu", "4a", 0.0319, 0.1135, 0.4426], ["Pt", "4a", 0.0077, 0.6365, 0.7489], ["Se", "4a", 0.2389, 0.1364, 0.9126], ["Se", "4a", 0.2399, 0.634, 0.9121], ["Se", "4a", 0.2446, 0.3836, 0.7011]], "relaxed_in": "r²SCAN", "starting_structure": "a calculated one from the Open Quantum Materials Database"}, "ground_state": {"method": "r²SCAN", "program": "our DFT code", "energy_above_hull_meV_per_atom": 0, "magnetic_order": "none"}, "notes_on_the_results": {"notes": ["Part of Bi 6p lies far down, among the s bands, which pull its lower mark down to −9.3 eV, and can pull its centre too, which comes out at −3.75 eV, so neither is given as a value."]}, "run_times": {"this_property": ["Our DFT code, r²SCAN single point with density of states (24 atoms, 72 k-points, 385-point k-mesh for the density of states): 2.5 min on 16 vCPUs (AMD EPYC)."]}}